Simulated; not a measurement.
{"property": "adsorption energy", "adsorbate": "N", "adsorbate_name": "nitrogen atom", "adsorbate_formula": "N", "surface": "bare tetragonal SrTiO₃(001), TiO₂-ended", "series": ["Adsorption of single atoms on bare tetragonal SrTiO₃(001), TiO₂-ended, changing the element", "Adsorption of NHx on bare tetragonal SrTiO₃(001), TiO₂-ended, changing the number of H", "Adsorption of N on bare TiO₂ and SrTiO₃, changing the form and face"], "definition": "The energy of the slab with one adsorbate, less those of the relaxed clean slab and the free adsorbate, so that a negative one means binding. It has no zero-point, thermal or spin–orbit term.", "method": "Plane-wave PAW DFT, with a dipole correction and Gaussian smearing of 0.01 eV, extrapolated to none. r²SCAN+rVV10 relaxed the slabs at a cutoff of 570 eV with a shifted 2×2 mesh. rev-vdW-DF2, RPBE-D3, HSE06-D3 and ωB97M-V are self-consistent single points on those structures, at 510 eV (570 for ωB97M-V). D3 is the dftd3 library's, with zero damping for RPBE and Becke–Johnson damping for HSE06. The free adsorbate is in a box, at Γ. The DFT code's cutoffs are the middle of a smooth edge, and its single points have its search for lower electronic states. Its runs with the adsorbate are spin-polarised, with the total moment held.", "slab": "The slab was cut from the bulk crystal, with 5 planes, of which the lowest 2 are held. Its back is bare and relaxed. Its cell has 24 Ti, 64 O and 16 Sr, and one adsorbate on one side, which is 0.83 per nm².", "search": "The learned potential PET-MAD with D3 proposed poses from 64 starts and 8 further moves. DFT took a few steps in 12 trials, starting with 1 or 3 unpaired electrons, and went on to relax 2. The search didn't look for reactions with the surface or for sites beneath it, which may lie lower. Starts were put in contact, so a barrier may lie between the gas and a structure here.", "known_errors": "Against 25 measured energies of small molecules on bare MgO, TiO₂ and ZnO, r²SCAN+rVV10 passed our check. It missed them by 0.12 eV on average (20% of their mean), always binding too strongly, and changes between like cases by 0.08 eV (23%). The other methods' errors in the energies were 9% in rev-vdW-DF2, 17% in RPBE-D3, 24% in HSE06-D3 and 19% in ωB97M-V. None of those adsorbates was a radical or a reactive fragment, so this case counts as unchecked. In 76 adsorptions of molecules on silicon and, less often, its oxide and nitride, mostly weak ones, the mean differences from our values corrected to CCSD(T) were 8% (0.05 eV) for r²SCAN+rVV10, 10% for rev-vdW-DF2, 12% for ωB97M-V, 15% for RPBE-D3 and 17% for HSE06-D3. In 70 random cases, two searches that were at least as thorough as this one differed by over 0.05 eV in five (by up to 1.2 eV, or about 50%), and in a sixth only one of them found a minimum with the molecule whole. So a lower structure is missed in a few per cent or more. In 25 cases, 1.3 to 2 times the area moved the energy by 0.02 eV on average (1%), and 0.19 at most. In 27 cases on nine crystalline faces, a slab half as thick again moved it by 0.01 eV on average (1%) and 0.08 at most, but on rutile TiO₂(110) the thickness moved it by up to 0.3 eV (12%).", "notes": ["This slab is the plain cut of the crystal's low-temperature form, and leaves out any reconstruction of the real face."], "adsorption_energy_eV": {"r²SCAN+rVV10": -2.46, "rev-vdW-DF2": -2.81, "RPBE-D3": -2.64, "HSE06-D3": -2.57, "ωB97M-V": -2.27}, "the_same_from_half_of_N2_eV": {"r²SCAN+rVV10": 2.33, "rev-vdW-DF2": 2.35, "RPBE-D3": 2.41, "HSE06-D3": 2.34, "ωB97M-V": 2.74}, "in_r²SCAN+rVV10": {"geometry": {"about": "A bond here is a distance within 0.4 Å of the sum of two covalent radii, or 0.3 Å with H.", "binding": "It is bonded to 1 O, 2 Sr and 2 Ti of the surface. Within the slab 2 Sr–O and 1 Ti–O bonds opened.", "bonds_to_the_surface": {"adsorbate N to surface Ti (which had bonds to 5 O)": {"ang": [2.09, 2.14], "bond_index_ICOBI": [0.53, 0.45]}, "adsorbate N to surface O (which had bonds to 2 Sr and 2 Ti)": {"ang": [1.3], "bond_index_ICOBI": [1.39]}, "adsorbate N to surface Sr (which had bonds to 12 O)": {"ang": [2.91, 3.04], "bond_index_ICOBI": [0.05, 0.04]}}, "height_of_its_lowest_N_over_the_outermost_O_and_Ti_ang": 0.39, "largest_move_in_the_slab_but_for_H_ang": {"O": 1.62}, "shortest_distance_to_its_periodic_images_ang": 11.0}, "parts_of_the_energy_eV": {"straining_the_slab": 2.76, "joining_the_two_in_those_shapes": -5.22}, "rVV10's_term_within_the_whole_eV": -0.09, "bader_charges_e": {"net_on_the_adsorbate's_atoms": -0.51, "at_its_closest_bonds_before_and_after": {"surface Ti (which had bonds to 5 O)": [2.29, 2.24], "surface O (which had bonds to 2 Sr and 2 Ti)": [-1.25, -0.61], "surface Sr (which had bonds to 12 O)": [1.62, 1.62]}}, "shift_of_the_vacuum_level_on_adsorption_eV": 0.18, "moments_muB": {"free_adsorbate": 3.0, "clean_slab": 0.0, "slab_with_the_adsorbate": 1.0, "of_which_on_the_adsorbate_by_hirshfeld": 0.55, "largest_on_an_atom_of_the_slab": {"O": 0.29}}, "vibrations": {"about": "Harmonic and unscaled. The slab is fixed but for atoms bonded to the adsorbate (unless 6.5 or more times as heavy as their partner), so some modes are partly the slab's. The zero-point change is with all of it fixed. The adsorbed list has only modes with over 12% of their kinetic energy on the adsorbate. Modes against the surface are rough, and those under 100 cm⁻¹ aren't listed.", "adsorbed_per_cm": [1240], "change_of_zero_point_energy_on_adsorption_eV": 0.1}, "other_relaxed_structures": [{"binding": "It is bonded to 1 O and 2 Ti of the surface.", "closest_bonds": ["adsorbate N to surface Ti (which had bonds to 5 O), 2.25 Å", "adsorbate N to surface Ti (which had bonds to 5 O), 2.27 Å"], "energy_from_the_same_zero_eV": -2.25}], "structure": {"about": "In Å, from the slab's nearest atom, with z along the outward normal.", "cell_ang": [[11.005, 0.0, 0.0], [0.0, 11.005, 0.0], [0.0, 0.0, 25.0]], "adsorbate": ["N -0.53 0.55 -1.06"], "nearest_atoms_of_the_slab": ["O 0.00 0.00 0.00", "Ti -2.05 1.90 -1.54", "Ti 0.86 -1.04 -1.41", "O -0.51 3.25 -1.51", "O -3.24 0.48 -1.51", "O 2.28 0.49 -1.56", "O -0.50 -2.28 -1.53", "Sr 0.82 1.80 -3.31", "O -1.84 1.81 -3.38", "O 0.78 -0.84 -3.40", "Sr -1.91 -0.94 -3.32", "O 2.24 3.22 -1.48", "O -3.28 3.25 -1.45"]}}, "orbital_levels_from_the_vacuum_eV": {"about": "A thin slab's edges differ from a thick crystal's, and may be those of either face. An empty level within 1.2 eV of the vacuum is left out.", "r²SCAN+rVV10": {"clean_slab_over_the_whole_zone": {"highest_filled": -5.5, "lowest_empty": -3.78}, "free_adsorbate": {"highest_filled": -8.85, "lowest_empty": -3.11}, "clean_slab_on_the_mesh": {"highest_filled": -5.65, "lowest_empty": -3.76}, "with_the_adsorbate_on_the_mesh": {"highest_filled": -5.04, "lowest_empty": -3.95, "shares_of_those_on_the_adsorbate": [0.46, 0.0]}}, "HSE06": {"clean_slab_over_the_whole_zone": {"highest_filled": -6.16, "lowest_empty": -3.3}, "free_adsorbate": {"highest_filled": -9.79, "lowest_empty": -2.74}, "clean_slab_on_the_mesh": {"highest_filled": -6.31, "lowest_empty": -3.28}, "with_the_adsorbate_on_the_mesh": {"highest_filled": -5.72, "lowest_empty": -3.5, "shares_of_those_on_the_adsorbate": [0.48, 0.0]}}}, "runs_below": "They are those on the slab with its adsorbate, and any that ran out of memory. The references' had like inputs, and are left out with their warnings. The first steps were stopped after six on purpose, which the DFT code can call a failure.", "run_times": ["search for poses with the learned potential PET-MAD-S 1.6.0 and D3 (105 atoms): 706 s on 16 vCPUs (AMD EPYC).", "r²SCAN+rVV10 first steps from several poses in the DFT code, 3 runs (105 atoms): 1,128 to 2,954 s each on 8 vCPUs (AMD EPYC, Intel Xeon).", "r²SCAN+rVV10 relaxation, 2 runs (105 atoms): 248 to 584 s each on 8 vCPUs (AMD EPYC, Intel Xeon).", "run in the DFT code that needed more memory, 3 runs: 400 to 804 s each on 8 vCPUs (AMD EPYC, Intel Xeon).", "r²SCAN+rVV10 forces at displaced structures, for vibrations, in the DFT code (105 atoms): 2,365 s on 16 vCPUs (Intel Xeon).", "r²SCAN+rVV10 single point, 2 runs (105 atoms): 243 to 847 s each on 16 vCPUs (Intel Xeon).", "rev-vdW-DF2 and RPBE single points (105 atoms): 519 s on 16 vCPUs (Intel Xeon).", "run in the DFT code that needed more memory, 2 runs: 936 to 4,731 s each on 16 vCPUs (AMD EPYC, Intel Xeon).", "HSE06 single point (105 atoms): 2,930 s on 32 vCPUs (Intel Xeon).", "ωB97M-V single point (105 atoms): 3,094 s on 32 vCPUs (AMD EPYC)."]}